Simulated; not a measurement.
{"formula": "Zr5Ti5Ge6", "space_group": "Amm2", "property": "plasma frequency and Fermi velocity", "method": {"name": "r²SCAN", "program": "The DFT code and BoltzTraP2 26.3.1", "known_error": "In our tests on 28 metals, its plasma frequencies missed the measured ones by 13% in the median and were mostly too high, most of all in the magnets Fe and FeSn, at 1.7 and 2.6 times the measured."}, "notes": ["BoltzTraP2 interpolated the bands from 345 irreducible k-points. The sums over the Fermi surface are at 300 K, without spin–orbit coupling. The plasma frequency is Drude's, unscreened. All electrons are taken to have one mean free path λ, which isn't calculated. Correlations that make electrons heavier are left out."], "structure": {"cell": {"a": 5.36, "b": 13.459, "c": 7.891}, "sites": [["Zr", "2a", 0, 0, 0], ["Zr", "4d", 0, 0.1232, 0.3801], ["Zr", "4e", 0.5, 0.1247, 0.131], ["Ti", "2b", 0.5, 0, 0.5186], ["Ti", "8f", 0.2504, 0.1673, 0.7563], ["Ge", "2a", 0, 0, 0.6513], ["Ge", "2b", 0.5, 0, 0.8555], ["Ge", "4d", 0, 0.1988, 0.0576], ["Ge", "4e", 0.5, 0.1936, 0.456]], "relaxed_in": "r²SCAN", "starting_structure": "a calculated one from the Alexandria database"}, "values": {"plasma_frequency_eV": 2.48, "rms_fermi_velocity_1e5_m_per_s": 3.0, "resistivity_times_mean_free_path_1e-16_ohm_m2": 25.0, "lowest_plasma_frequency_eV": 2.17, "highest_plasma_frequency_eV": 2.95, "resistivity_times_mean_free_path_along_best_axis_1e-16_ohm_m2": 17.6, "resistivity_times_mean_free_path_along_worst_axis_1e-16_ohm_m2": 32.9}, "ground_state": {"method": "r²SCAN", "program": "dft", "energy_above_hull_meV_per_atom": 12, "magnetic_order": "none"}, "notes_on_the_results": {"notes": ["The plasma frequency is 2.95 eV along a, 2.26 along c and 2.17 along b, with a root mean square of 2.48. On their own k-mesh, these sums have 0.47 states per eV and atom at the Fermi level.", "The resistivity times λ is 17.6 × 10⁻¹⁶ Ω m² along a, 30.7 along c and 32.9 along b, with a harmonic mean of 25.0."]}, "run_times": {"this_property": ["r²SCAN single point with band energies, 5 runs (16 atoms, 150 k-points): from 20 s (bands at 58 k-points) to 80 s (bands at 320 k-points) on 16 vCPUs (AMD EPYC), summing to 4.3 min.", "BoltzTraP2, band interpolation and Boltzmann transport, 3 runs (16 atoms, 8 bands): from 3 s (58 irreducible k-points) to 4 s (345 irreducible k-points) on 4 vCPUs (AMD EPYC), summing to 11 s.", "Together these used 70 vCPU-minutes."]}}